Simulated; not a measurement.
{"formula": "MnCrTe4", "space_group": "P2/m", "property": "Bader charges", "method": {"name": "r²SCAN+rVV10, with Bader's analysis of the density", "program": "our DFT code", "known_error": "In our tests on over 100 crystals, our DFT code's and VASP's mean charges of an element differed by 0.01 e in the median, and by about 0.3 e at most, in perchlorates, where our DFT code's match a calculation with all the electrons."}, "notes": ["Sites are numbered by element in the order of the structure's list, and are given only where an element's atoms differ by 0.05 e or more.", "A Bader charge is not an oxidation state: in a salt it's usually smaller, and in an alloy it also counts how the atoms share the space.", "Our own script averages the atoms' charges, and gives any maximum of the density on a bond between two like atoms of a non-metal or metalloid to those atoms.", "Electrons between the atoms, as in an electride, count as an atom's unless the density has a maximum there.", "The values leave out spin–orbit coupling.", "The remaining notes are on the crystal's structure and ground state.", "r²SCAN+rVV10 can give a metal moments that are too large, or that the real one lacks, and can choose the wrong order."], "caution": "The crystal's structure or ground state is in some doubt; see the notes after the results.", "values": {"mean_charges_e": {"Mn": 0.83, "Cr": 0.95, "Te": -0.45}, "charges_of_unlike_sites_e": {"Te1": -0.47, "Te2": -0.42}, "mean_basin_volumes_Å3": {"Mn": 12.3, "Cr": 12.0, "Te": 33.4}}, "structure": {"cell": {"a": 5.943, "b": 3.922, "c": 6.769, "beta": 90.23}, "sites": [["Mn", "1a", 0, 0, 0], ["Cr", "1f", 0, 0.5, 0.5], ["Te", "2m", 0.2534, 0, 0.335], ["Te", "2n", 0.2461, 0.5, 0.8354]], "relaxed_in": "r²SCAN+rVV10", "starting_structure": "a calculated one from the Alexandria database"}, "ground_state": {"method": "r²SCAN+rVV10", "program": "our DFT code", "energy_above_hull_meV_per_atom": 0, "magnetic_order": "antiferromagnetic", "kind_of_order_is_decided_in_this_method": false}, "notes_on_the_results": {"notes": ["The remaining notes are on the crystal's structure and ground state.", "The magnetic order is undecided, since the lowest states are too close to rank with confidence."]}, "run_times": {"this_property": ["Our DFT code, r²SCAN+rVV10 single point with Bader charges (12 atoms, 270 k-points, spin-polarised): 51 s on 16 vCPUs (AMD EPYC)."]}}